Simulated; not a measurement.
{"formula": "CaSn2S5", "space_group": "P-1", "property": "spin–orbit splittings at the band edges", "method": {"name": "r²SCAN with spin–orbit coupling", "program": "dft", "known_error": "In our tests on 11 semiconductors with no atom heavier than tellurium, r²SCAN's split-off energies were typically 5% under the measured ones (in Carrier and Wei, arXiv:cond-mat/0403409), while its gaps are usually too narrow, and its spin splittings have had only one test against measurement (Sakano et al., arXiv:1205.3005)."}, "notes": ["The bands, and so the gap, were made self-consistent with spin–orbit coupling, with no atom moved.", "The crystal has an inversion, which with time reversal keeps every level twofold, so no band's spins are split.", "Coordinates of k are in the reciprocal axes of the conventional cell.", "The remaining notes are on the crystal's structure and ground state.", "The gap in r²SCAN+rVV10 is typically 20 to 30% too narrow, by our tests."], "caution": "The crystal's structure or ground state is in some doubt; see the notes after the results.", "structure": {"cell": {"a": 6.866, "b": 7.134, "c": 8.988, "alpha": 105.22, "beta": 102.71, "gamma": 106.2}, "sites": [["Ca", "2i", 0.3692, 0.678, 0.2012], ["Sn", "1a", 0, 0, 0], ["Sn", "1b", 0, 0, 0.5], ["Sn", "2i", 0.3051, 0.671, 0.7401], ["S", "2i", 0.0413, 0.6484, 0.8753], ["S", "2i", 0.0953, 0.9034, 0.2428], ["S", "2i", 0.2908, 0.3526, 0.5561], ["S", "2i", 0.331, 0.9045, 0.5926], ["S", "2i", 0.3858, 0.2478, 0.0298]], "relaxed_in": "r²SCAN+rVV10", "starting_structure": "a calculated one from the Alexandria database"}, "values": {"r²SCAN_gap_without_the_coupling_eV": 1.25, "r²SCAN_gap_with_the_coupling_eV": 1.25, "valence_top_at": "near k = (0.22, 0.24, −0.31)", "conduction_bottom_at": "Γ", "valence_spin_splitting_meV": 0, "valence_spin_splitting_coefficient_α_eV_Å": 0, "conduction_spin_splitting_meV": 0, "conduction_spin_splitting_coefficient_α_eV_Å": 0}, "ground_state": {"method": "r²SCAN+rVV10", "program": "dft", "energy_above_hull_meV_per_atom": 95, "magnetic_order": "none"}, "notes_on_the_results": {"notes": ["Without the coupling, neither edge is a threefold level that lies clear of the other bands, so no split-off energy is given.", "The remaining notes are on the crystal's structure and ground state.", "Another structure of this formula, one from the Materials Project in space group Pbam, lies 18 meV per atom below the crystal."]}, "run_times": {"this_property": ["r²SCAN single point (16 atoms, 36 k-points): 28 s on 4 vCPUs (Intel Xeon).", "r²SCAN single point (16 atoms, 120 k-points): 13 s on 16 vCPUs (AMD EPYC).", "r²SCAN single point with band energies, 4 runs (16 atoms, 36 k-points): from 5 s (bands at 15 k-points) to 11 s (bands at 104 k-points) on 16 vCPUs (AMD EPYC), summing to 28 s.", "r²SCAN+SOC single point with band energies (16 atoms, 36 k-points, with a search for the band edges over many further k-points): 15 s on 16 vCPUs (AMD EPYC).", "Together these used 17 vCPU-minutes."]}}